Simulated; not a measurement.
{"formula": "AgGaO2", "space_group": "R-3m", "property": "point defect", "of": {"defect": "interstitial H"}, "method": {"name": "DD-RSH-CAM supercell at one k-point, with the atoms relaxed from where r²SCAN left them after a search in PBEsol, and corrected for its size, with r²SCAN's changes of energy in a larger supercell of 140 atoms", "program": "VASP 6.6.1, with our DFT code for the band gap and the permittivities, and pydefect 0.10.1 for the correction", "known_error": "Hydrogen's levels were 0.13 eV from measured ones on average in eight semiconductors; those tests had no larger supercell and no relaxation in the hybrid."}, "notes": ["Charges from +1 to −1 were calculated, in a supercell of 72 atoms whose images lie 9.7 Å apart. There, at one mean-value k-point, away from Γ, VASP relaxed 14 defect structures with PBEsol, and then, with r²SCAN, the best at each charge that the defect held. A relaxation stops, often at its first step in the second functional, once it is predicted to gain under 4 meV more in the first or 8 meV in the second, and that gain is counted. One that runs out of steps may have up to 50 meV left. The size correction (after Kumagai and Oba) uses a static permittivity of 8.3 to 11.8 by axis.", "Only its likeliest places were calculated, so a lower one may have been missed. Only the nearest neighbours are listed, so longer bonds may be left out.", "The remaining notes are on the crystal's structure and ground state.", "r²SCAN puts Cu's and Ag's filled d levels too high, so such a compound's gap is typically 0.8 to 1.5 eV too narrow, and can close."], "caution": "Some of these results are doubtful; see the notes after them.", "structure": {"cell": {"a": 2.984, "c": 18.626}, "sites": [["Ag", "3a", 0, 0, 0], ["Ga", "3b", 0, 0, 0.5], ["O", "6c", 0, 0, 0.1128]], "relaxed_in": "r²SCAN", "starting_structure": "a calculated one from the Open Quantum Materials Database"}, "values": {"host_band_gap_eV": 2.64, "stable_charges": [1, 0], "transition_levels": [{"charges": "+1/0", "above_valence_band_eV": 2.6, "below_conduction_band_eV": 0.04, "kind": "shallow donor"}]}, "ground_state": {"method": "r²SCAN", "program": "our DFT code", "energy_above_hull_meV_per_atom": 0, "magnetic_order": "none"}, "notes_on_the_results": {"notes": ["VASP then relaxed the perfect cell and three of the defect's structures in DD-RSH-CAM, on the same lattice. The perfect cell's atoms moved by up to 0.01 Å, which gained 0.06 eV, and the defect's structures were given the same moves beforehand. The valence-band top is the perfect cell's highest level, moved by r²SCAN's step from its k-point to the true top. The gap of 2.64 eV is DD-RSH-CAM's by our DFT code on r²SCAN's structure, plus the 0.01 eV by which relaxing widened it at the cell's k-point. DD-RSH-CAM's share of exact exchange falls from 100% at short range to 18% at long range, which is the inverse of the crystal's electronic permittivity, and is half way between at 0.3 Å.", "With r²SCAN, VASP also relaxed the states that are stable or nearly so in a larger supercell, of 140 atoms whose images lie 12.9 Å apart, and corrected them likewise. That changed their energies by 0.00 eV at +1. DD-RSH-CAM wasn't run in that cell, and its energies at those charges are given the same changes.", "As the Fermi level rises through the gap, the defect's charge goes from +1 to 0. (+1/0) is shallow: no deeper state of its electron was found, and a hydrogen-like model with a calculated band mass of 0.36 free-electron masses binds it by roughly 0.044 eV. No negative state was found to be stable in the gap (though the crossing (+1/−1) lies only 0.38 eV inside the conduction band).", "Counting from the valence-band top, the study from r²SCAN's energies, in HSE06's gap of 2.0 eV, has (+1/0) shallow, about 0.044 eV from the conduction-band bottom by a hydrogen-like model.", "At a charge of +1, it has 1 O at 0.97 Å.", "The defect's own relaxation in DD-RSH-CAM gained 0.02 eV at +1, 0.00 eV at 0 and 0.03 eV at −1.", "From H₂ gas at 1000 K and 1 bar, whatever else that would form, H⁺ costs −1.02 eV with the Fermi level at the valence-band top.", "A shallow level's depth isn't the hybrid's own, since the model takes its mass and permittivity from the study in r²SCAN. In our tests on nine oxides of Zn, Cd or main-group metals, DD-RSH-CAM's gap was always wider than the measured one, by 0.7 eV on average. So this gap may be too wide, and levels may lie nearer one edge or both than is given."]}, "run_times": {"this_property": ["Our DFT code, r²SCAN DFPT permittivity and Born charges with their ground state (4 atoms, 432 k-points, further k-points of its own for the field's response): 16 s on 4 vCPUs (AMD EPYC).", "Our DFT code, RPA@r²SCAN dielectric matrix at one q-point with its ground state (4 atoms, 16 k-points, 430 empty bands, 150 eV screening cutoff): 4 s on 4 vCPUs (AMD EPYC).", "Our DFT code, DD-RSH-CAM single point (4 atoms, 432 k-points): 18 s on 16 vCPUs (AMD EPYC).", "Our DFT code, DD-RSH-CAM's screened stand-in single point with band energies (4 atoms, 432 k-points, bands at 1 k-point): 33 s on 16 vCPUs (AMD EPYC).", "Our DFT code, r²SCAN single point (4 atoms, 256 k-points): 5 s on 4 vCPUs (AMD EPYC).", "Our DFT code, HSE06 single point with band energies (4 atoms, 432 k-points, bands at 1 k-point): 19 s on 16 vCPUs (AMD EPYC).", "Our DFT code, r²SCAN single point with band energies (4 atoms, 400 k-points, bands at 4 k-points): 6 s on 4 vCPUs (AMD EPYC).", "Our DFT code, r²SCAN DFPT Γ-point phonons, permittivity and Born charges with their ground state (4 atoms, 432 k-points, further k-points of its own for the field's response): 28 s on 4 vCPUs (AMD EPYC).", "pydefect, finite-size charge corrections, 17 runs: 2 to 4 s each on 4 vCPUs (Intel Xeon), summing to 42 s.", "Its runs, timed or not, include those on the perfect crystal, and the semilocal search for the defect's structures."]}}